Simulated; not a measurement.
{"material": "amorphous Zr₆₅Ga₂₄Ti₁₁ oxide", "family": "optical oxide films and glasses", "design": {"base": "Zr", "second": "Ga", "second_percent": 24, "third": "Ti", "third_percent": 11, "fourth": null, "fourth_percent": 0}, "nominal_atomic_percent": {"Ga": 8.33, "O": 65.28, "Ti": 3.82, "Zr": 22.57}, "method": "One cell of this glass, which learned potentials quenched from the melt and DFT then relaxed. One cell's values scatter about the glass's. Springs kept the hot anions from pairing. So fast a quench leaves more disorder than a real glass has, and the composition may really crystallise or unmix. VASP then calculated the cells in r²SCAN+rVV10 at one k-point, without spin. A cell counts as relaxed if no force is over 0.15 eV/Å. A learned potential proposes how the ions follow a strain or a field, and directions in which it slides are pinned. That can leave one cell's modulus a fifth too high. The moduli are Voigt's averages, an upper bound. Neighbours are counted within 1.32 times the cation's usual distance to its three nearest anions, and their means are over the cations. The mean bond length averages each kind of bond's median. The formation energy is from the elements' crystals and molecules, whose runs had their own cutoff and k-meshes, with no correction. The electrons' responses are plain r²SCAN's. The spectrum is of independent electrons on a finer mesh, with the empty bands raised by HSE06's shift. Tauc's line is fitted where α is 30,000 to 200,000 per cm, and no gap is given where it ends well below the cells' lowest transitions. The index is at 633 nm, from ε∞ in a finite field, with that spectrum's dispersion.", "check_against_measurements": {"summary": "Against measurements on dense films and bulk glasses of oxides and oxynitrides, this method's mean error, and its root-mean-square error in a change, were: density 1% low and 5% (45 cases); Young's modulus 18% low and 21% (29 cases); index 1% high and 3% (34 cases); dielectric constant κ 3% low and 37% (76 cases); Tauc gap 13% low and 23% (31 cases, and 1 with no value). Over amorphous materials of all sorts, they were 1% high and 2% for 50 bond lengths, and 1% high and 13% for 53 coordination numbers. No formation energy or thermal conductivity was compared.", "properties": {"density": {"bar": "met", "least_change_taken_as_resolved": "12%"}, "Young's modulus": {"bar": "missed, with an error in a change of 21% (23% among films), against a bar of 11% and 64% for predicting no change", "least_change_taken_as_resolved": "26%"}, "refractive index": {"bar": "missed, with an error in a change of 4.1% among films, against a bar of 3.5% and 19% for predicting no change", "least_change_taken_as_resolved": "7%"}, "dielectric constant κ": {"bar": "missed, with an error in a change of 37% (45% among films), against a bar of 15% and 90% for predicting no change", "least_change_taken_as_resolved": "57%"}, "Tauc gap": {"bar": "missed, with an error in a change of 23%, against a bar of 9% and 39% for predicting no change", "least_change_taken_as_resolved": "26%"}, "mean bond length": {"bar": "missed, with an error in a change of 2.7% among films, against a bar of 2% and 22% for predicting no change", "least_change_taken_as_resolved": "4%"}, "mean coordination number": {"bar": "missed, with an error in a change of 13% (15% among films), against a bar of 10% and 69% for predicting no change", "least_change_taken_as_resolved": "17%"}}}, "known_limit": "In the comparison with measurements, five of nine films with much La or Zr had a calculated κ of 1.6 to 1.8 times the measured one, though two of LaLuO₃ had a third too little. So a rise in κ that comes from adding either may not be real.", "atoms_in_the_cell": {"Ga": 8, "O": 64, "Ti": 4, "Zr": 22}, "density_g_per_cm3": 5.235, "youngs_modulus_gpa": 140.704, "mean_coordination": 5.912, "mean_bond_length_angstrom": 2.069, "formation_energy_ev_per_atom": -3.274, "static_dielectric_constant": 19.637, "refractive_index": 2.143, "tauc_gap_ev": 4.629, "bulk_modulus_gpa": 113.037, "shear_modulus_gpa": 54.429, "electronic_dielectric_constant": 4.436, "hse06_gap_between_levels_at_gamma_ev": 4.633, "failures": [], "structure_from_the_learned_potential": {"cubic_cell_side_angstrom": 10.632, "positions_angstrom": {"Ga": [[0.611, 1.96, 9.143], [3.87, 5.937, 7.232], [2.489, 6.673, 1.361], [1.503, 9.341, 7.755], [8.501, 9.561, 4.547], [2.954, 9.292, 2.641], [0.86, 9.669, 4.804], [9.037, 6.94, 8.93]], "O": [[0.251, 9.411, 9.239], [7.323, 0.415, 8.535], [5.828, 9.359, 9.803], [4.861, 3.989, 4.657], [2.244, 5.985, 7.999], [6.817, 7.79, 1.481], [0.956, 0.764, 4.171], [0.723, 6.019, 0.822], [6.153, 9.437, 6.415], [10.382, 3.69, 10.595], [8.144, 7.903, 5.242], [5.256, 7.985, 3.914], [6.895, 5.9, 3.196], [5.875, 6.225, 10.232], [10.382, 5.844, 8.509], [2.915, 2.197, 5.57], [4.062, 8.42, 1.373], [7.259, 9.857, 3.209], [3.11, 2.514, 2.946], [9.761, 10.01, 0.947], [4.22, 10.369, 3.582], [8.878, 4.034, 3.459], [5.233, 4.963, 1.645], [8.448, 8.542, 8.126], [8.189, 0.425, 5.629], [2.239, 8.551, 4.2], [3.021, 9.851, 6.625], [8.19, 4.718, 0.82], [2.733, 3.647, 10.41], [5.754, 0.024, 1.471], [2.085, 0.078, 1.883], [3.605, 0.416, 10.421], [4.9, 2.48, 0.481], [3.608, 6.439, 5.49], [9.562, 1.286, 9.267], [6.418, 5.959, 5.812], [6.88, 2.48, 6.308], [10.371, 6.143, 5.498], [1.039, 3.461, 8.218], [1.11, 1.294, 0.17], [2.766, 8.72, 9.133], [3.268, 6.138, 10.426], [1.505, 8.349, 1.339], [4.974, 0.739, 5.75], [8.91, 1.272, 3.089], [9.037, 7.726, 10.567], [6.529, 2.067, 3.455], [1.035, 4.79, 3.347], [7.607, 6.08, 8.153], [7.615, 1.398, 0.451], [4.952, 7.414, 7.777], [3.09, 6.229, 3.008], [4.802, 4.56, 8.014], [10.313, 2.718, 5.545], [9.544, 6.512, 2.761], [6.587, 3.556, 9.423], [0.468, 2.657, 2.371], [1.649, 4.458, 5.747], [8.808, 3.624, 8.133], [1.732, 0.673, 8.299], [8.436, 4.44, 5.892], [5.019, 1.376, 8.212], [10.095, 9.317, 3.508], [0.364, 9.059, 6.398]], "Ti": [[6.693, 0.653, 6.843], [5.788, 8.922, 2.317], [6.792, 5.877, 1.27], [7.226, 0.901, 2.263]], "Zr": [[4.602, 2.118, 4.226], [8.498, 3.063, 10.009], [1.372, 2.906, 4.339], [8.446, 5.947, 4.508], [4.769, 4.375, 10.234], [1.871, 9.963, 10.49], [8.409, 2.531, 4.798], [6.914, 7.62, 6.935], [1.414, 5.108, 9.552], [1.661, 6.154, 4.688], [2.973, 2.016, 0.98], [4.431, 9.321, 5.269], [3.363, 1.167, 7.182], [10.162, 4.522, 1.892], [4.971, 5.8, 3.903], [5.718, 0.753, 10.065], [8.966, 9.984, 9.555], [6.875, 4.294, 7.431], [10.105, 7.981, 1.562], [0.063, 0.714, 2.278], [4.614, 7.855, 9.761], [10.393, 4.474, 6.831]]}}, "structure_relaxed_by_dft": {"cubic_cell_side_angstrom": 10.624, "positions_angstrom": {"Ga": [[0.606, 1.98, 9.152], [3.853, 5.949, 7.224], [2.508, 6.669, 1.349], [1.484, 9.295, 7.758], [8.499, 9.557, 4.553], [2.942, 9.276, 2.629], [0.863, 9.661, 4.813], [9.021, 6.922, 8.939]], "O": [[0.242, 9.369, 9.245], [7.316, 0.431, 8.528], [5.85, 9.36, 9.82], [4.849, 4.006, 4.681], [2.208, 6.03, 7.971], [6.816, 7.796, 1.495], [0.968, 0.761, 4.166], [0.74, 6.006, 0.805], [6.137, 9.428, 6.421], [10.378, 3.664, 10.568], [8.137, 7.895, 5.24], [5.276, 7.974, 3.912], [6.899, 5.894, 3.193], [5.894, 6.227, 10.231], [10.361, 5.813, 8.511], [2.904, 2.198, 5.576], [4.068, 8.397, 1.363], [7.254, 9.864, 3.211], [3.128, 2.515, 2.955], [9.746, 10.008, 0.952], [4.224, 10.333, 3.575], [8.877, 4.03, 3.444], [5.226, 4.981, 1.654], [8.418, 8.535, 8.139], [8.177, 0.433, 5.628], [2.236, 8.533, 4.204], [2.977, 9.83, 6.609], [8.191, 4.718, 0.804], [2.742, 3.638, 10.385], [5.75, 0.041, 1.484], [2.087, 0.086, 1.875], [3.615, 0.419, 10.418], [4.905, 2.489, 0.498], [3.614, 6.494, 5.484], [9.554, 1.276, 9.25], [6.418, 5.951, 5.814], [6.836, 2.474, 6.283], [10.364, 6.124, 5.489], [1.063, 3.46, 8.193], [1.113, 1.297, 0.177], [2.782, 8.715, 9.134], [3.285, 6.126, 10.398], [1.512, 8.347, 1.337], [4.942, 0.716, 5.751], [8.903, 1.274, 3.095], [9.012, 7.707, 10.577], [6.529, 2.08, 3.462], [1.032, 4.793, 3.341], [7.598, 6.058, 8.139], [7.611, 1.393, 0.442], [4.954, 7.418, 7.779], [3.092, 6.231, 3.008], [4.789, 4.57, 8.01], [10.313, 2.726, 5.524], [9.551, 6.512, 2.76], [6.569, 3.532, 9.402], [0.471, 2.656, 2.358], [1.678, 4.469, 5.74], [8.8, 3.598, 8.102], [1.727, 0.647, 8.328], [8.424, 4.421, 5.875], [5.01, 1.358, 8.193], [10.089, 9.313, 3.497], [0.329, 9.031, 6.395]], "Ti": [[6.659, 0.648, 6.84], [5.787, 8.933, 2.331], [6.803, 5.887, 1.271], [7.221, 0.916, 2.257]], "Zr": [[4.611, 2.131, 4.255], [8.486, 3.056, 9.976], [1.381, 2.913, 4.332], [8.449, 5.94, 4.501], [4.781, 4.374, 10.232], [1.874, 9.969, 10.47], [8.394, 2.528, 4.789], [6.91, 7.614, 6.936], [1.43, 5.112, 9.536], [1.664, 6.167, 4.681], [2.976, 2.013, 0.989], [4.405, 9.283, 5.27], [3.334, 1.158, 7.185], [10.166, 4.512, 1.88], [4.972, 5.803, 3.889], [5.717, 0.768, 10.055], [8.942, 9.979, 9.554], [6.853, 4.286, 7.403], [10.101, 7.979, 1.56], [0.066, 0.712, 2.28], [4.63, 7.856, 9.766], [10.389, 4.463, 6.819]]}}, "run_times": ["melt and quench on the learned potential PET-MAD-S 1.6 (with VASP's single points, to correct its pressure), 6 runs (98 to 103 atoms): 3,472 to 12,508 s each on 4 vCPUs (AMD EPYC, Intel Xeon).", "r²SCAN+rVV10 relaxation in VASP, 6 runs (98 to 103 atoms): 941 to 1,534 s each on 16 vCPUs (AMD EPYC, Intel Xeon).", "r²SCAN response to a field in VASP, 4 runs (98 to 101 atoms): 1,983 to 2,187 s each on 16 vCPUs (AMD EPYC).", "r²SCAN+rVV10 force constants in VASP, 4 runs (98 to 101 atoms): 1,015 to 1,470 s each on 16 vCPUs (AMD EPYC).", "r²SCAN+rVV10 elastic constants in VASP, 6 runs (98 to 103 atoms): 1,920 to 5,744 s each on 16 vCPUs (AMD EPYC).", "HSE06 levels in VASP, 4 runs (98 to 101 atoms): 255 to 826 s each on 16 vCPUs (AMD EPYC).", "r²SCAN optical spectrum in VASP, 4 runs (98 to 101 atoms): 966 to 1,936 s each on 16 vCPUs (AMD EPYC, Intel Xeon)."]}